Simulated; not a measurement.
{"formula": "CaNi3PtB", "space_group": "P6/mmm", "property": "Bader charges", "method": {"name": "r²SCAN, with Bader's analysis of the density", "program": "our DFT code", "known_error": "In our tests on over 100 crystals, our DFT code's and VASP's mean charges of an element differed by 0.01 e in the median, and by about 0.3 e at most, in perchlorates, where our DFT code's match a calculation with all the electrons."}, "notes": ["Sites are numbered by element in the order of the structure's list, and are given only where an element's atoms differ by 0.05 e or more.", "A Bader charge is not an oxidation state: in a salt it's usually smaller, and in an alloy it also counts how the atoms share the space.", "Our own script averages the atoms' charges, and gives any maximum of the density on a bond between two like atoms of a non-metal or metalloid to those atoms.", "Electrons between the atoms, as in an electride, count as an atom's unless the density has a maximum there.", "The values leave out spin–orbit coupling."], "structure": {"cell": {"a": 5.094, "c": 6.99}, "sites": [["Ca", "1a", 0, 0, 0], ["Ca", "1b", 0, 0, 0.5], ["Ni", "6i", 0.5, 0, 0.3075], ["Pt", "2c", "1/3", "2/3", 0], ["B", "2d", "1/3", "2/3", 0.5]], "relaxed_in": "r²SCAN", "starting_structure": "a calculated one from the Open Quantum Materials Database"}, "values": {"mean_charges_e": {"Ca": 1.37, "Ni": -0.1, "Pt": -0.8, "B": -0.28}, "charges_of_unlike_sites_e": {"Ca1": 1.4, "Ca2": 1.34}, "mean_basin_volumes_Å3": {"Ca": 12.2, "Ni": 12.8, "Pt": 20.3, "B": 7.8}}, "ground_state": {"method": "r²SCAN", "program": "our DFT code", "energy_above_hull_meV_per_atom": 47, "magnetic_order": "none"}, "run_times": {"this_property": ["Our DFT code, r²SCAN single point with Bader charges (12 atoms, 700 k-points): 45 s on 4 vCPUs (AMD EPYC)."]}}